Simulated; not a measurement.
{"formula": "CoNiCu", "space_group": "P4/nmm", "property": "band gap", "method": {"name": "HSE06, without phonons or spin–orbit coupling", "program": "dft", "known_error": "In our tests HSE06 closed several narrow gaps, of up to 0.3 eV, and an optical one of 0.75 eV. A zero can also be false where the real crystal has a lower symmetry."}, "notes": ["The remaining notes are on the crystal's structure and ground state.", "r²SCAN puts the magnetic metals Cr, Fe and Co too low in energy beside many of their compounds, so one that has been made can seem unstable, most of all where that element is among its competing phases.", "r²SCAN can give a metal moments that are too large, or that the real one lacks, and can choose the wrong order."], "caution": "The crystal's structure or ground state is in some doubt; see the notes after the results.", "structure": {"origin_choice": 2, "cell": {"a": 2.495, "c": 10.472}, "sites": [["Co", "2c", 0.25, 0.25, 0.0824], ["Ni", "2c", 0.25, 0.25, 0.7562], ["Cu", "2c", 0.25, 0.25, 0.4138]], "relaxed_in": "r²SCAN", "starting_structure": "a calculated one from the Alexandria database"}, "values": {"band_gap_eV": 0.0}, "ground_state": {"method": "r²SCAN", "program": "dft", "energy_above_hull_meV_per_atom": 36, "band_gap_eV": 0.0, "magnetic_order": "ferromagnetic", "kind_of_order_is_decided_in_this_method": false}, "notes_on_the_results": {"notes": ["Neither spin has a gap at the Fermi level in HSE06.", "HSE06's result is from a start with a U on the d or f orbitals (but none in the result), which ends 36 meV per atom below the usual start, with no atom moved.", "The remaining notes are on the crystal's structure and ground state.", "The magnetic order is undecided, since the lowest states are too close to rank with confidence."]}, "run_times": {"this_property": ["HSE06 single point with band energies, 2 runs (6 atoms, 363 k-points, bands at 9 k-points, spin-polarised): 41 to 49 s each on 16 vCPUs (AMD EPYC).", "HSE06 single point (6 atoms, 363 k-points, spin-polarised): 30 s on 16 vCPUs (AMD EPYC).", "Together these used 32 vCPU-minutes."]}}